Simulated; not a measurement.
{"formula": "SnS", "space_group": "Pnma", "property": "band gap", "method": {"name": "HSE06, without phonons or spin–orbit coupling, but for the values that name the coupling", "program": "dft", "known_error": "In our tests on 150 semiconductors to which it gave 1 to 4 eV, HSE06 missed the measured gap by 0.3 eV on average, and was up to about 1 eV too narrow in ionic ones."}, "notes": ["HSE06's band edges were sought on its k-mesh, at points where the ground state's bands lie at or near their edges, and where its own levels pointed to a narrower gap. So a place that symmetry doesn't fix is usually taken from those bands, and is only rough.", "The change that spin–orbit coupling makes to the gap is from HSE06 made self-consistent with it.", "Coordinates of k are in the reciprocal axes of the conventional cell."], "structure": {"cell": {"a": 11.177, "b": 3.956, "c": 4.444}, "sites": [["Sn", "4c", 0.1186, 0.25, 0.1289], ["S", "4c", 0.3501, 0.25, 0.0154]], "relaxed_in": "r²SCAN+rVV10", "starting_structure": "a measured one from the Crystallography Open Database"}, "values": {"band_gap_eV": 1.18, "gap_type": "indirect", "valence_top_at": "near k = (0, 0, 0.46)", "conduction_bottom_at": "near k = (0, 0.32, 0)", "least_direct_gap_eV": 1.48, "least_direct_gap_at": "near k = (0, 0.31, 0)", "band_gap_with_spin_orbit_eV": 1.16, "least_direct_gap_with_spin_orbit_eV": 1.46}, "measured": ["The measured band gap is 1.16 eV, an indirect gap, at 20 K, by optical absorption, on a single crystal, taken here to be of the form with space group Pnma (Tołłoczko et al., arXiv:2409.17412, 2024).", "The measured least direct gap is about 1.39 eV, at 27 K, by spectroscopic ellipsometry, on a single crystal (Le et al., arXiv:2007.03449, 2020).", "A measured gap includes the effects of vibrations and of spin–orbit coupling, which usually narrow it, and an optical one is lower again by the exciton's binding. Where the gap is indirect, a value that isn't said to be direct or indirect may be the lowest direct gap.", "Measured: band gap 1.09 eV (orthorhombic, 300 K).", "Measured: band gap 1.09 eV (300 K, indirect).", "Measured: band gap 1.09 eV (Pnma).", "Measured: smallest direct gap 1.3 eV (orthorhombic, approximate).", "Measured: smallest direct gap 1.3 eV (alpha-SnS, orthorhombic Pnma, single crystal, 300 K, spectroscopic ellipsometry).", "Measured: smallest direct gap 1.3 eV (orthorhombic)."], "ground_state": {"method": "r²SCAN+rVV10", "program": "dft", "energy_above_hull_meV_per_atom": 0, "band_gap_eV": 0.98, "band_gap_with_spin_orbit_eV": 0.96, "magnetic_order": "none"}, "run_times": {"this_property": ["HSE06 single point with band energies, 2 runs (8 atoms): 26 s (18 k-points, bands at 3 k-points) and 1.9 min (72 k-points, bands at 8 k-points) on 16 vCPUs (Intel Xeon).", "HSE06+SOC single point with band energies (8 atoms, 18 k-points, bands at 3 k-points): 1.8 min on 16 vCPUs (AMD EPYC).", "Together these used 66 vCPU-minutes."]}}